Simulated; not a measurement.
{"formula": "Sr4PtO6", "space_group": "R-3c", "property": "Raman spectrum", "method": {"name": "harmonic modes at Γ, from force constants, Born charges and Raman tensors by perturbation theory in r²SCAN, with Placzek's formula for a powder's areas at 532 nm and 300 K, off resonance", "program": "The DFT code, with our own scripts for the modes, their symmetries and their areas", "known_error": "In our tests on 40 insulators, half of 110 measured Raman lines were met within 1.4%, and nine in ten within 7%; the line of largest area was the one that is measured strongest in 8 of 10 crystals (whose spectra we took from memory), and no efficiency was set against a measured one."}, "notes": ["Strongest means of largest area. Widths aren't calculated, and a narrow line may stand taller.", "Only a few kinds of bond are examined in naming a mode's motion, so it may also stretch others.", "The values leave out spin–orbit coupling.", "The remaining notes are on the crystal's structure and ground state.", "In our tests on compounds of Rh, Ir, Pd, Pt or Au with oxygen or a halogen, the gap in r²SCAN was typically 30 to 50% narrower than HSE06's, which may itself be too wide."], "caution": "Some of these results are doubtful; see the notes after them.", "structure": {"cell": {"a": 9.749, "c": 11.913}, "sites": [["Sr", "6a", 0, 0, 0.25], ["Sr", "18e", 0.368, 0, 0.25], ["Pt", "6b", 0, 0, 0], ["O", "36f", 0.0272, 0.1852, 0.4]], "relaxed_in": "r²SCAN", "starting_structure": "a measured one from the Crystallography Open Database"}, "values": {"lines_allowed_by_symmetry": 14, "strongest_line_cm-1": 564, "strongest_line_percent_of_area": 31, "strongest_line_efficiency_1e-9_per_cm_per_sr": 300, "total_efficiency_1e-9_per_cm_per_sr": 980, "lines": [{"frequency_cm-1": 82, "symmetry": "Eg", "area_percent_of_strongest": 2, "kinetic_energy_and_motion": "Sr 87%"}, {"frequency_cm-1": 105, "symmetry": "A1g", "area_percent_of_strongest": 7, "kinetic_energy_and_motion": "Sr 99%"}, {"frequency_cm-1": 112, "symmetry": "Eg", "area_percent_of_strongest": 1, "kinetic_energy_and_motion": "Sr 99%"}, {"frequency_cm-1": 158, "symmetry": "Eg", "area_percent_of_strongest": 11, "kinetic_energy_and_motion": "Sr 99%"}, {"frequency_cm-1": 197, "symmetry": "Eg", "area_percent_of_strongest": 1, "kinetic_energy_and_motion": "Sr 97%"}, {"frequency_cm-1": 222, "symmetry": "A1g", "area_percent_of_strongest": "<1", "kinetic_energy_and_motion": "O 99%; turns PtO₆ groups"}, {"frequency_cm-1": 253, "symmetry": "Eg", "area_percent_of_strongest": 9, "kinetic_energy_and_motion": "O 97%; turns PtO₆ groups"}, {"frequency_cm-1": 289, "symmetry": "Eg", "area_percent_of_strongest": 2, "kinetic_energy_and_motion": "O 90%; turns PtO₆ groups"}, {"frequency_cm-1": 348, "symmetry": "Eg", "area_percent_of_strongest": 15, "kinetic_energy_and_motion": "O 95%; bends PtO₆ groups"}, {"frequency_cm-1": 375, "symmetry": "Eg", "area_percent_of_strongest": 11, "kinetic_energy_and_motion": "O 100%; bends PtO₆ groups"}, {"frequency_cm-1": 434, "symmetry": "A1g", "area_percent_of_strongest": 2, "kinetic_energy_and_motion": "O 100%; bends PtO₆ groups"}, {"frequency_cm-1": 527, "symmetry": "Eg", "area_percent_of_strongest": 99, "kinetic_energy_and_motion": "O 100%; stretches Pt–O antisymmetrically"}, {"frequency_cm-1": 541, "symmetry": "Eg", "area_percent_of_strongest": 62, "kinetic_energy_and_motion": "O 100%; stretches Pt–O antisymmetrically"}, {"frequency_cm-1": 564, "symmetry": "A1g", "area_percent_of_strongest": 100, "kinetic_energy_and_motion": "O 100%; stretches Pt–O symmetrically"}], "optical_modes_by_where_symmetry_allows_them": {"Raman": "4A1g + 10Eg", "infrared": "6A2u + 11Eu", "neither Raman nor infrared": "5A1u + 6A2g"}, "mean_electronic_permittivity": 4.25}, "ground_state": {"method": "r²SCAN", "program": "dft", "energy_above_hull_meV_per_atom": 0, "magnetic_order": "none"}, "notes_on_the_results": {"notes": ["The line at 527 cm⁻¹ is 99% as strong as the strongest, so a small error could make them change places.", "In the vibration at 564 cm⁻¹, with the largest move of an atom taken as 0.1 Å, the first-order changes of length include +0.10 Å for Pt–O (2.07 Å long) and −0.09 to +0.03 Å for Sr–O (2.46 to 2.76 Å long, and changing most at 2.63).", "With a least direct gap of only 2.66 eV in r²SCAN, the Raman strengths are rough, and in our test a gap of 1.2 eV gave ZnO the wrong strongest line. They grow fast as a gap narrows, so any error in the gap shows in them, and a laser of 2.33 eV that is near the real gap, or above it, gives other strengths, by resonance.", "A separate calculation of its harmonic spectrum, by frozen waves, found no imaginary mode at its own wavevectors."]}, "run_times": {"this_property": ["r²SCAN DFPT Γ-point phonons, permittivity and Born charges with their ground state (22 atoms, 54 k-points, further k-points of its own for the field's response): 59 s on 16 vCPUs (AMD EPYC).", "r²SCAN DFPT Raman tensors and χ⁽²⁾ with their ground state (22 atoms, 4×4×4 k-mesh, further k-points of its own for the field's response): 90 s on 16 vCPUs (Intel Xeon).", "Together these used 40 vCPU-minutes."]}}